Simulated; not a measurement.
{"material": "amorphous Ge₃₀Sb₁₈Te₅₂", "nominal_atomic_percent": {"Ge": 30.0, "Sb": 18.0, "Te": 52.0}, "how_its_cells_were_made": "A learned potential (a NEP) cooled 6 melts of about 100 atoms (starting temperature 1200 K) at 0.7 to 2.1 K/ps, under 0.3 GPa, and another, PET-MAD, annealed them. VASP, in r²SCAN+rVV10 without spin, then relaxed each glass's atoms and volume at 0 K. The melts were cooled under a load, which was chosen to bring six trial glasses near their measured densities. So fast a quench leaves more disorder than a real glass has, and the composition may really crystallise or unmix.", "cell": "Number 2 of 6. One cell's values scatter about the glass's.", "atoms_in_the_cell": {"Ge": 30, "Sb": 18, "Te": 52}, "structure": {"method": "A learned potential's quench, last relaxed in r²SCAN+rVV10 by our DFT code.", "cubic_cell_side_angstrom": 14.813, "positions_angstrom": {"Ge": [[14.77, 7.52, 12.45], [8.37, 9.66, 12.12], [14.44, 11.35, 14.62], [13.34, 3.19, 5.34], [6.39, 10.61, 1.79], [4.04, 8.19, 3.62], [12.08, 0.59, 2.21], [6.81, 14.16, 2.97], [12.22, 13.12, 11.99], [12.8, 4.81, 10.44], [4.48, 7.49, 13.7], [6.5, 11.0, 6.2], [10.63, 9.19, 4.17], [7.88, 0.5, 10.65], [4.51, 8.1, 9.69], [10.12, 12.38, 10.57], [14.42, 1.01, 1.15], [11.43, 14.7, 4.56], [2.79, 10.35, 6.44], [13.65, 6.67, 8.99], [8.29, 1.5, 2.79], [12.97, 9.65, 3.09], [6.67, 7.21, 0.28], [6.11, 12.1, 10.5], [9.45, 8.33, 8.27], [4.67, 0.83, 12.47], [14.44, 10.13, 10.25], [6.24, 1.72, 6.06], [8.82, 13.37, 6.97], [1.82, 13.0, 9.6]], "Sb": [[14.04, 5.49, 1.96], [2.29, 4.94, 4.98], [1.87, 1.58, 7.09], [6.96, 6.0, 6.74], [14.17, 11.35, 6.58], [2.85, 1.35, 3.84], [1.74, 8.29, 1.87], [10.65, 6.09, 14.33], [10.44, 2.3, 12.8], [4.58, 2.23, 1.58], [2.58, 13.52, 0.09], [10.36, 11.93, 0.65], [11.91, 6.05, 5.98], [1.59, 5.85, 0.26], [12.18, 3.63, 14.77], [12.8, 1.39, 11.31], [4.53, 2.04, 10.06], [6.7, 4.26, 12.23]], "Te": [[8.74, 11.04, 8.69], [1.18, 10.02, 12.34], [5.54, 13.44, 0.75], [6.6, 7.85, 2.85], [4.06, 13.09, 12.13], [11.05, 12.41, 5.69], [4.18, 3.28, 7.07], [3.57, 9.67, 0.22], [5.59, 9.28, 11.95], [2.63, 1.49, 14.13], [13.71, 12.59, 9.67], [0.48, 4.08, 7.12], [1.22, 14.12, 2.66], [8.27, 11.94, 3.33], [14.47, 3.6, 12.06], [8.2, 12.42, 12.5], [13.53, 0.58, 5.98], [1.83, 12.91, 6.77], [10.3, 4.98, 11.64], [8.41, 9.18, 14.79], [7.4, 3.01, 9.72], [3.86, 4.98, 1.73], [4.9, 14.38, 4.95], [6.49, 3.28, 3.82], [13.63, 8.38, 0.82], [3.93, 4.4, 11.73], [0.51, 10.54, 4.11], [0.19, 3.0, 3.18], [1.63, 0.92, 9.87], [8.26, 5.05, 0.54], [10.35, 14.72, 0.27], [6.76, 1.85, 13.77], [0.75, 9.2, 8.05], [10.07, 14.66, 9.11], [12.09, 10.77, 13.31], [6.06, 14.3, 8.87], [1.2, 6.52, 10.26], [6.89, 6.86, 9.42], [7.95, 8.62, 5.96], [9.32, 1.26, 5.32], [12.76, 12.12, 2.14], [11.8, 8.91, 6.63], [12.51, 8.38, 10.81], [0.12, 6.78, 4.34], [10.61, 6.55, 3.54], [14.52, 13.92, 13.62], [9.68, 5.28, 7.61], [4.53, 10.78, 4.15], [12.12, 2.8, 8.94], [4.76, 10.52, 8.31], [11.01, 3.02, 2.49], [3.85, 7.14, 6.1]]}}, "density": {"method": "The volume that VASP's r²SCAN+rVV10 gave after the learned potential's quench.", "known_error": "It was about 4% under the measured density in 32 chalcogenide glasses and films.", "g_per_cm3": 5.62}, "thermal_conductivity": {"method": "Calculated by the harmonic theory of Allen and Feldman, in r²SCAN+rVV10 without spin, by our plane-wave PAW DFT code. That relaxed the cell's atoms again at its volume, to 0.003 eV/Å, and found its force constants by perturbation theory, at 300 eV and Γ. They were interpolated to 4×4×4 wavevectors, with the long-ranged forces of the Born charges. A mode's diffusivity sums its couplings to the others by the heat flux, and we gave that sum's delta function a Gaussian's standard deviation of 0.3 meV, which is four spacings of the lower half of the modes. The modes have Bose–Einstein statistics, and the structure is frozen at every temperature. Anharmonicity, the long free paths of sound waves, any electrons' heat and a film's interfaces are left out.", "known_error": "It usually reads low, and it failed its check on changes. For about 35 chalcogenide glasses and films at room temperature, it gave a median of about 0.75 of the measured value, and 0.6 to 1.15 for eight in ten. Most bulk selenides read about 0.7, as did Ge₂Sb₂Te₅, the best-measured film, while one laboratory's films and two Te-rich glasses mostly read high. It followed the changes among bulk Ge–Ga–Se glasses, but among like tellurides it did worse than assuming none. Other temperatures are unchecked, and many such glasses soften or crystallise below 600 K.", "at_300_k_w_per_m_k": 0.164, "along_x_y_and_z_at_300_k_w_per_m_k": [0.173, 0.158, 0.162], "by_temperature_w_per_m_k": {"100 K": 0.153, "150 K": 0.16, "200 K": 0.162, "250 K": 0.164, "300 K": 0.164, "400 K": 0.165, "500 K": 0.165, "600 K": 0.166}}, "dielectric_response": {"method": "Perturbation theory in r²SCAN+rVV10 by our DFT code, on one shifted k-point, with the ions' part from the harmonic modes at Γ. One soft mode can dominate that part in a cell.", "known_error": "These weren't checked against measurements, and defect levels in a quenched cell's gap can inflate them. In 99 chalcogenide cells the electronic constant was a median 6% above that of a method in VASP, and the static one 9%. In this cell, the program warned that the k-points may be too few for this response.", "electronic_dielectric_constant": 20.6, "static_dielectric_constant": 48.5, "mean_born_charges_e": {"Ge": 2.22, "Sb": 2.91, "Te": -2.29}}, "notes_on_the_results": {"remarks": ["5 of the 6 melts showed Bragg peaks at first, and ended amorphous only when cooled again, faster."]}, "run_times": ["r²SCAN+rVV10 relaxation, perturbation theory with a field and Allen–Feldman sums in our DFT code (100 atoms): 3,233 s on 16 vCPUs (AMD EPYC)."]}